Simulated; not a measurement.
{"formula": "RhNb3(PO4)6", "space_group": "R3", "property": "band gap under pressure", "method": {"name": "r²SCAN, from cells of slightly less and more volume with the shape and atoms relaxed, at 0 K", "program": "dft", "known_error": "In our tests of r²SCAN on nine mostly stiff crystals without moments, the gap's dE/d ln V was on average 1.0 eV from the measured one and its dE/dP 7 meV per GPa, though a soft crystal's error per GPa can be many times that."}, "notes": ["The remaining notes are on the crystal's structure and ground state.", "In our tests on compounds of Rh, Ir, Pd, Pt or Au with oxygen or a halogen, the gap in r²SCAN was typically 30 to 50% narrower than HSE06's, which may itself be too wide."], "caution": "Some of these results are doubtful; see the notes after them.", "values": {"gap_slope_with_pressure_meV_per_GPa": -6.6, "gap_slope_with_log_volume_eV": 0.4, "least_direct_gap_slope_with_log_volume_eV": 0.31, "hydrostatic_bulk_modulus_GPa": 61.4}, "structure": {"cell": {"a": 8.567, "c": 22.302}, "sites": [["Rh", "3a", 0, 0, 0.0021], ["Nb", "3a", 0, 0, 0.217], ["Nb", "3a", 0, 0, 0.4987], ["Nb", "3a", 0, 0, 0.7131], ["P", "9b", 0.0056, 0.2798, 0.1044], ["P", "9b", 0.0082, 0.7183, 0.6076], ["O", "9b", 0.001, 0.8131, 0.2661], ["O", "9b", 0.0073, 0.8185, 0.5504], ["O", "9b", 0.0586, 0.2168, 0.7595], ["O", "9b", 0.0746, 0.2202, 0.0524], ["O", "9b", 0.1466, 0.4786, 0.1162], ["O", "9b", 0.1588, 0.4743, 0.8293], ["O", "9b", 0.1774, 0.7163, 0.3271], ["O", "9b", 0.1909, 0.7384, 0.6143]], "relaxed_in": "r²SCAN", "starting_structure": "a guess, made by putting other elements into another crystal's structure, and relaxing or resizing it with learned potentials"}, "ground_state": {"method": "r²SCAN", "program": "dft", "energy_above_hull_meV_per_atom": 0, "band_gap_eV": 2.0, "magnetic_order": "none"}, "notes_on_the_results": {"notes": ["With 2% less and more volume (steps of 0.02 in ln V), and the shape and atoms relaxed, the pressure changes by +1.18 and −1.28 GPa, which is a bulk modulus of 61.4 GPa. Each 1% of volume changes a by 0.27% and c by 0.46%.", "The r²SCAN gap changes by −8 meV when squeezed and by +8 meV when stretched, so dE/d ln V is 0.40 eV and dE/dP is −6.6 meV per GPa.", "The least direct gap changes by −6 meV when squeezed and by +6 meV when stretched, so its dE/d ln V is 0.31 eV and its dE/dP is −5.0 meV per GPa.", "A slope of under 1 eV in the volume is within the method's error, so even its sign is unsure."]}, "run_times": {"this_property": ["r²SCAN relaxation in a fixed cell, 7 runs (34 atoms, 98 k-points): from 28 s (4 steps) to 60 s (7 steps) on 16 vCPUs (AMD EPYC), summing to 5.0 min.", "r²SCAN single point with band energies, 3 runs (34 atoms, 25 k-points): from 18 s (bands at 31 k-points) to 23 s (bands at 32 k-points) on 16 vCPUs (AMD EPYC), summing to 59 s.", "Together these used 95 vCPU-minutes."]}}